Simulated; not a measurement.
{"formula": "Ba2MnPoO6", "space_group": "Fm-3m", "property": "magnetic ground state among collinear orders", "method": {"name": "r²SCAN+U (U = 1.7 eV on Mn)", "program": "dft", "known_error": "On oxides and halides with a U in our tests, it told rightly whether a magnet has a net moment or is an antiferromagnet in 158 of 184, missed measured ordered moments by 0.3 μB on average, and gave an order to 10 of 11 that really have none."}, "notes": ["The moments are spins alone, and a site's is that within a sphere whose radius is about 0.4 of its atom's shortest bond.", "The values with spin–orbit coupling rest on a further run, with no atom moved and the spins started along c. All the others leave it out.", "Nearly all the compounds of Po from which the hull is built are copies of like elements' compounds, so a missing competing phase is likelier than usual.", "The ground state's two gaps alone don't show whether spin–orbit coupling has inverted the bands.", "Without spin–orbit coupling, the gap in r²SCAN+U of a compound of Pb, Bi or Po can be far wider than the real one, as it is in PbTe and Bi₂Te₃.", "With spin–orbit coupling a gap in r²SCAN+U is usually too narrow, unless the bands are inverted, so it needn't be nearer the real one than the gap without."], "caution": "Some of these results are doubtful; see the notes after them.", "structure": {"cell": {"a": 8.278}, "sites": [["Ba", "8c", 0.25, 0.25, 0.25], ["Mn", "4a", 0, 0, 0], ["Po", "4b", 0.5, 0.5, 0.5], ["O", "24e", 0.2351, 0, 0]], "relaxed_in": "r²SCAN+U (U = 1.7 eV on Mn)", "starting_structure": "a guess, made by putting other elements into another crystal's structure, with its cell estimated from like compounds, by learned potentials and a fit to DFT's volumes"}, "values": {"magnetic_order": "antiferromagnetic", "kind_of_order_is_decided_in_this_method": true, "net_moment_μB_per_formula_unit": 0.0, "site_moments_μB": {"Mn": [2.85, -2.85]}, "with_spin_orbit": {"sizes_of_spin_moments_μB": {"Mn": 2.86}}, "without_it_on_the_same_k_points": {"sizes_of_spin_moments_μB": {"Mn": 2.85}}, "list_of_orders": [{"order": "spins opposed in half of the Mn–Mn pairs at 5.85 Å", "energy_meV_per_magnetic_atom": -26}, {"order": "the ground state's order (spins opposed in 2/3 of the Mn–Mn pairs at 5.85 Å)", "energy_meV_per_magnetic_atom": -25}, {"order": "parallel spins", "energy_meV_per_magnetic_atom": 0}, {"order": "no moments", "energy_meV_per_magnetic_atom": 3606}]}, "ground_state": {"method": "r²SCAN+U", "program": "dft", "energy_above_hull_meV_per_atom": 26}, "notes_on_the_results": {"notes": ["By their coarse meshes of k-points, the list's energies can be several meV off.", "Spins are opposed in 2/3 of the Mn–Mn pairs at 5.85 Å and in none at 8.28 Å. The spins form alternating (100) layers, 4.1 Å apart.", "This is the lowest state found from four collinear starts. The list's distances and energies, per Mn, are from rougher runs with fewer k-points, on the structure relaxed from parallel spins. With the two compared states relaxed and with the full k-points, this state lies 29 meV per Mn below parallel spins. The order that is lowest in the list ends 2.5 meV per Mn above this one. In rougher runs, whose k-points may differ, another magnetic order lies only 0.6 meV per Mn below the one that is given, and has a gap in r²SCAN+U that is about 0.5 eV wider. In the list, the state at +3606 is a metal.", "By our own fit to the orders' energies, the Mn–Mn pairs at 5.85 Å favour opposed spins, yet this order has 1/3 of them parallel. So a non-collinear order, which this search leaves out, may be lower."]}}